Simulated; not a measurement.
{"formula": "ZnCr2O4", "space_group": "Fd-3m", "property": "the optical frequencies, with the atoms that move in each", "method": {"name": "lattice dynamics at Γ, starting from the crystal as relaxed in r²SCAN+D4", "program": "our DFT code", "run_in": "r²SCAN+D4", "as_run": ["Our DFT code calculated the vibrations at Γ from displacements in r²SCAN+D4, for the relaxed crystal, in its magnetic order and averaged over that order's domains."], "in_general": "The harmonic frequencies at the zone centre of the primitive cell are calculated in the ground state's own method and magnetic order, for a metal or an insulator. They leave out the longitudinal shift, anharmonicity and the rest of the zone, so they can't show that a crystal is stable. Against 15 or more crystals' measurements, r²SCAN's and HSE06's highest frequency was typically 2 or 3% off, more if soft. Our DFT code gives the force constants, or VASP the forces on displaced atoms, from which our own scripts take them. The scripts impose the crystal's symmetry and the acoustic sum rule, and find the modes."}, "notes": ["Our DFT code calculated the vibrations at Γ from displacements in r²SCAN+D4, for the relaxed crystal, in its magnetic order and averaged over that order's domains."], "values": {"lowest_optical_vibration_at_Γ_in_cm⁻¹": 182, "highest_vibration_at_Γ_without_the_longitudinal_shift_in_cm⁻¹": 692}, "structure": {"origin_choice": 2, "cell": {"a": 8.3}, "sites": [["Zn", "8a", 0.125, 0.125, 0.125], ["Cr", "16d", 0.5, 0.5, 0.5], ["O", "32e", 0.2611, 0.2611, 0.2611]], "relaxed_in": "r²SCAN+D4", "starting_structure": "a measured one from the Crystallography Open Database"}, "notes_on_the_results": {"notes": ["Optical vibrations at Γ in cm⁻¹, each with the element that has the largest share of its kinetic energy: 182 (×3, 55% Zn), 184 (×3, 95% Zn), 207 (×3, 79% Cr), 306 (×2, 97% Cr), 361 (×3, 70% Cr), 435 (×3, 100% O), 446 (93% Cr), 455 (×2, 100% O), 462 (×3, 79% O), 488 (×3, 66% O), 491 (×2, 97% O), 512 (×3, 96% O), 608 (×3, 99% O), 613 (×3, 78% O), 661 (93% O), 692 (100% O). In a polar crystal these are the transverse frequencies.", "Each element's frequency in cm⁻¹, if one of its atoms moved in every primitive cell, all in step, with the other atoms held, as a root mean square over sites and directions: Zn 210, Cr 346 and O 507. The root mean square of all the frequencies at Γ, with the three acoustic ones as zero, is 433 cm⁻¹."]}, "run_times": {"this_calculation": ["Our DFT code, r²SCAN+D4 finite-difference Γ-point phonons with their ground state (28 atoms, 64 k-points, spin-polarised): 27 min on 16 vCPUs (Intel Xeon)."]}}